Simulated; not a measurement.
{"formula": "Ag2GaBO4", "space_group": "I-4", "property": "point defect", "of": {"defect": "Si on Ga's site"}, "method": {"name": "HSE06 supercell at one k-point, with the atoms held where r²SCAN left them after a search in PBEsol, and corrected for its size", "program": "VASP 6.6.1, with our DFT code for the band gap and the permittivities, and pydefect 0.10.1 for the correction", "known_error": "Twenty donors' levels were 0.13 eV from measured ones on average, but the eight deeper than 0.1 eV were 0.3 off and the worst 1.2."}, "notes": ["Charges from +1 to −1 were calculated, in a supercell of 64 atoms whose images lie 9.8 Å apart. There, at one mean-value k-point, away from Γ, VASP relaxed ten defect structures with PBEsol, and then, with r²SCAN, the best at each charge that the defect held. A relaxation stops, often at its first step in the second functional, once it is predicted to gain under 4 meV more in the first or 8 meV in the second, and that gain is counted. One that runs out of steps may have up to 50 meV left. The size correction (after Kumagai and Oba) uses a static permittivity of 10.7 to 11.7 by axis.", "Only the nearest neighbours are listed, so longer bonds may be left out.", "A shallow level's depth isn't the hybrid's own, since the model takes its mass and permittivity from the study in r²SCAN.", "The remaining notes are on the crystal's structure and ground state.", "r²SCAN puts Cu's and Ag's filled d levels too high, so such a compound's gap is typically 0.8 to 1.5 eV too narrow, and can close."], "caution": "Some of these results are doubtful; see the notes after them.", "structure": {"cell": {"a": 4.894, "c": 7.507}, "sites": [["Ag", "2a", 0, 0, 0], ["Ag", "2c", 0, 0.5, 0.25], ["Ga", "2b", 0, 0, 0.5], ["B", "2d", 0, 0.5, 0.75], ["O", "8g", 0.1277, 0.2842, 0.6385]], "relaxed_in": "r²SCAN", "starting_structure": "a calculated one from the Alexandria database"}, "values": {"host_band_gap_eV": 2.07, "stable_charges": [1, 0], "transition_levels": [{"charges": "+1/0", "above_valence_band_eV": 2.04, "below_conduction_band_eV": 0.04, "kind": "shallow donor"}]}, "ground_state": {"method": "r²SCAN", "program": "our DFT code", "energy_above_hull_meV_per_atom": 77, "magnetic_order": "none"}, "notes_on_the_results": {"notes": ["VASP then ran HSE06 on two of the defect's structures and on the perfect cell, with the atoms held. Those are the states that were stable in r²SCAN or might become so, and the hybrid hasn't tested any other charge. The valence-band top is the perfect cell's highest level, moved by r²SCAN's step from its k-point to the true top, and the gap of 2.1 eV is HSE06's by our DFT code.", "As the Fermi level rises through the gap, the defect's charge goes from +1 to 0. (+1/0) is shallow: no deeper state of its electron was found, and a hydrogen-like model with a calculated band mass of 0.32 free-electron masses binds it by roughly 0.036 eV. No negative state was found to be stable in the gap.", "Counting from the valence-band top, the study from r²SCAN's energies, in the same gap, has (+1/0) shallow, about 0.036 eV from the conduction-band bottom by a hydrogen-like model.", "At a charge of +1, it has 4 O at 1.65 Å, where Ga had 4 O at 1.85 Å.", "In HSE06 some of the charge is in a band at a charge of 0, so that state is left out.", "At a charge of −1 the extra electrons spread widely from each of the search's usual starting structures that settled in PBEsol, whose conduction band lies too low. So three distorted starting structures were relaxed again at a k-point where that band lies 0.88 eV higher. The lowest structure that kept those electrons localised was relaxed in r²SCAN at the usual k-point, and kept them there too.", "These further numbers aren't settled. A state at a charge of 0 isn't counted, since some of the charge is in a band. If it is counted, then by HSE06's own states, at +1 and 0, (+1/0) lies 0.47 eV inside the conduction band. The energy of so spread an electron depends on the cell. At its one k-point, the perfect crystal's lowest empty level lies 0.88 eV above the conduction-band bottom, and the electron gains up to 0.18 eV by exchange with itself."]}, "run_times": {"this_property": ["Our DFT code, r²SCAN single point (8 atoms, 5×5×5 k-mesh): 5 s on 4 vCPUs (Intel Xeon 6975P-C).", "Our DFT code, HSE06 single point with band energies (8 atoms, 6×6×6 k-mesh, bands at 2 k-points): 30 s on 16 vCPUs (AMD EPYC).", "Our DFT code, r²SCAN single point with band energies (8 atoms, 6×6×6 k-mesh, bands at 4 k-points): 11 s on 4 vCPUs (Intel Xeon Platinum 8175M).", "Our DFT code, r²SCAN DFPT Γ-point phonons, permittivity and Born charges with their ground state (8 atoms, 245 k-points, further k-points of its own for the field's response): 1.9 min on 4 vCPUs (Intel Xeon 6975P-C).", "pydefect, finite-size charge corrections, 11 runs: 2 to 3 s each on 4 vCPUs (AMD EPYC), summing to 26 s.", "Its runs, timed or not, include those on the perfect crystal, and the semilocal search for the defect's structures."]}}